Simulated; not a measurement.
{"formula": "Mg2Cd3TeS4", "space_group": "I-4m2", "property": "shifts of the vibrations at Γ with pressure", "method": {"name": "harmonic modes at Γ, from force constants by displacements in r²SCAN+rVV10, in cells with 2% less and more volume, with the shape and atoms relaxed", "program": "The DFT code, with our own scripts for the modes and their slopes", "known_error": "In our tests on 14 insulators without moments, half of 62 measured slopes, all under 10 cm⁻¹ per GPa, were met within 0.4, and nine in ten within 1.1."}, "notes": ["A Grüneisen parameter is −d ln ν/d ln V, and a slope is that times the frequency over the bulk modulus, both at zero pressure and 0 K.", "Under 50 cm⁻¹ neither a Grüneisen parameter nor a slope counts as a value, since a small error in the forces can change them much.", "In our tests, two codes' Grüneisen parameters differed by up to 0.15 for lines above 170 cm⁻¹, and mostly by up to 0.4 for those from 90 to 150, and none under 90 was compared. For a line near 90 cm⁻¹ that pressure softens fast, they were −5.9 and −4.4.", "Polar modes are taken at their transverse frequencies.", "The values leave out spin–orbit coupling.", "The remaining notes are on the crystal's structure and ground state.", "The gap in r²SCAN+rVV10 is typically 20 to 30% too narrow, by our tests."], "structure": {"cell": {"a": 4.211, "c": 28.906}, "sites": [["Mg", "4e", 0, 0, 0.4066], ["Cd", "2a", 0, 0, 0], ["Cd", "4e", 0, 0, 0.1875], ["Te", "2c", 0, 0.5, 0.25], ["S", "4f", 0, 0.5, 0.0495], ["S", "4f", 0, 0.5, 0.6375]], "relaxed_in": "r²SCAN+rVV10", "starting_structure": "a calculated one, made by putting other elements into a structure from the Materials Project or the Crystallography Open Database and relaxing it with the learned potential PET-OMat"}, "values": {"highest_mode_slope_cm-1_per_GPa": 4.8, "highest_mode_gruneisen_parameter": 0.74, "least_gruneisen_parameter_of_modes_from_50_cm-1": -0.9, "modes": [{"frequency_cm-1": 30, "symmetry": "E", "allowed_in": "Raman and infrared", "gruneisen_parameter": null, "slope_cm-1_per_GPa": null, "kinetic_energy_and_motion": "Cd 65%, Te 24%"}, {"frequency_cm-1": 46, "symmetry": "E", "allowed_in": "Raman and infrared", "gruneisen_parameter": null, "slope_cm-1_per_GPa": null, "kinetic_energy_and_motion": "Cd 78%, S 16%"}, {"frequency_cm-1": 73, "symmetry": "B2", "allowed_in": "Raman and infrared", "gruneisen_parameter": 0.9, "slope_cm-1_per_GPa": 1.2, "kinetic_energy_and_motion": "Cd 67%, Te 16%"}, {"frequency_cm-1": 91, "symmetry": "E", "allowed_in": "Raman and infrared", "gruneisen_parameter": -0.9, "slope_cm-1_per_GPa": -1.5, "kinetic_energy_and_motion": "S 42%, Mg 36%, Cd 22%"}, {"frequency_cm-1": 93, "symmetry": "E", "allowed_in": "Raman and infrared", "gruneisen_parameter": -0.8, "slope_cm-1_per_GPa": -1.2, "kinetic_energy_and_motion": "S 50%, Mg 43%"}, {"frequency_cm-1": 106, "symmetry": "A1", "allowed_in": "Raman", "gruneisen_parameter": 1.2, "slope_cm-1_per_GPa": 2.2, "kinetic_energy_and_motion": "Cd 67%, S 23%"}, {"frequency_cm-1": 149, "symmetry": "E", "allowed_in": "Raman and infrared", "gruneisen_parameter": 1.5, "slope_cm-1_per_GPa": 4.1, "kinetic_energy_and_motion": "Te 52%, Cd 48%"}, {"frequency_cm-1": 168, "symmetry": "B2", "allowed_in": "Raman and infrared", "gruneisen_parameter": 1.2, "slope_cm-1_per_GPa": 3.7, "kinetic_energy_and_motion": "Te 61%, Cd 26%"}, {"frequency_cm-1": 184, "symmetry": "A1", "allowed_in": "Raman", "gruneisen_parameter": 0.98, "slope_cm-1_per_GPa": 3.2, "kinetic_energy_and_motion": "S 41%, Mg 33%, Cd 27%"}, {"frequency_cm-1": 186, "symmetry": "B2", "allowed_in": "Raman and infrared", "gruneisen_parameter": 1.1, "slope_cm-1_per_GPa": 3.6, "kinetic_energy_and_motion": "S 41%, Cd 41%, Mg 16%; stretches Cd–S"}, {"frequency_cm-1": 251, "symmetry": "E", "allowed_in": "Raman and infrared", "gruneisen_parameter": 1.78, "slope_cm-1_per_GPa": 7.9, "kinetic_energy_and_motion": "S 86%; stretches Cd–S"}, {"frequency_cm-1": 259, "symmetry": "E", "allowed_in": "Raman and infrared", "gruneisen_parameter": 1.72, "slope_cm-1_per_GPa": 7.9, "kinetic_energy_and_motion": "S 84%; stretches Cd–S"}, {"frequency_cm-1": 275, "symmetry": "A1", "allowed_in": "Raman", "gruneisen_parameter": 0.97, "slope_cm-1_per_GPa": 4.7, "kinetic_energy_and_motion": "S 95%; stretches Cd–S"}, {"frequency_cm-1": 278, "symmetry": "B2", "allowed_in": "Raman and infrared", "gruneisen_parameter": 0.89, "slope_cm-1_per_GPa": 4.4, "kinetic_energy_and_motion": "S 87%; stretches Cd–S"}, {"frequency_cm-1": 314, "symmetry": "B2", "allowed_in": "Raman and infrared", "gruneisen_parameter": 0.96, "slope_cm-1_per_GPa": 5.4, "kinetic_energy_and_motion": "Mg 69%, S 30%; stretches Mg–S"}, {"frequency_cm-1": 340, "symmetry": "E", "allowed_in": "Raman and infrared", "gruneisen_parameter": 2.12, "slope_cm-1_per_GPa": 12.8, "kinetic_energy_and_motion": "Mg 54%, S 46%; stretches Mg–S"}, {"frequency_cm-1": 344, "symmetry": "E", "allowed_in": "Raman and infrared", "gruneisen_parameter": 2.08, "slope_cm-1_per_GPa": 12.7, "kinetic_energy_and_motion": "Mg 53%, S 47%; stretches Mg–S"}, {"frequency_cm-1": 365, "symmetry": "A1", "allowed_in": "Raman", "gruneisen_parameter": 0.74, "slope_cm-1_per_GPa": 4.8, "kinetic_energy_and_motion": "Mg 58%, S 41%; stretches Mg–S"}], "bulk_modulus_GPa": 56, "percent_change_of_axes_for_1_percent_of_volume": {"a": 0.23, "c": 0.53}}, "ground_state": {"method": "r²SCAN+rVV10", "program": "dft", "energy_above_hull_meV_per_atom": 51, "magnetic_order": "none"}, "notes_on_the_results": {"notes": ["A separate calculation of its harmonic spectrum, by frozen waves, found no imaginary mode at its own wavevectors."]}, "run_times": {"this_property": ["r²SCAN+rVV10 relaxation in a fixed cell, 7 runs (10 atoms, 243 k-points): from 7 s (1 step) to 20 s (3 steps) on 16 vCPUs (AMD EPYC), summing to 94 s.", "r²SCAN+rVV10 finite-difference Γ-point phonons with their ground state, 4 runs (10 atoms): from 83 s (128 k-points) to 3.5 min (400 k-points) on 16 vCPUs (AMD EPYC), summing to 11 min.", "Together these used 3.3 vCPU-hours."]}}